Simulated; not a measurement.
{"formula": "LaCuMnSe3", "space_group": "P2_1/m", "property": "magnetic ordering temperature, exchange couplings and magnons", "method": {"name": "r²SCAN fit to collinear orders' energies, with a classical Monte Carlo", "program": "The DFT code and UppASD 6.0.2", "known_error": "On insulators in our tests, it came within a quarter of the measured ordering temperature for 8 of 17, and was mostly too high."}, "notes": ["These values belong to the calculated collinear order, which may well not be the real one, and another order would have others.", "The couplings are from the energies of collinear orders, with the relaxed crystal held. 13 runs were made, in cells of up to 24 atoms. The k-meshes have 18 to 36 points.", "The Curie–Weiss temperature is much rougher than an ordering temperature, and can have the wrong sign where couplings compete.", "With the same couplings, quantum spins S would have mean-field and Curie–Weiss temperatures (S + 1)/S times as large as these classical ones.", "For Cr, Mn, Fe and Ni, r²SCAN's couplings are about 1.2 to 2.2 times too strong (judging by Alaei et al., arXiv:2504.15764). Classical spins order too low, which partly hides that in the temperature.", "The remaining notes are on the crystal's structure and ground state.", "r²SCAN can choose the wrong magnetic order, or give one to a crystal that really has none."], "caution": "Some of these results are doubtful; see the notes after them.", "structure": {"cell": {"a": 7.999, "b": 4.011, "c": 8.756, "beta": 103.53}, "sites": [["La", "2e", 0.1911, 0.25, 0.244], ["Cu", "2e", 0.0772, 0.25, 0.5791], ["Mn", "2e", 0.6646, 0.25, 0.1546], ["Se", "2e", 0.1014, 0.25, 0.8641], ["Se", "2e", 0.5657, 0.25, 0.8433], ["Se", "2e", 0.7589, 0.25, 0.4765]], "relaxed_in": "r²SCAN", "starting_structure": "a calculated one from the Alexandria database"}, "values": {"neel_temperature_K": null}, "ground_state": {"method": "r²SCAN", "program": "dft", "energy_above_hull_meV_per_atom": 24, "magnetic_order": "antiferromagnetic"}, "notes_on_the_results": {"notes": ["The fit is too poor for any of the figures below to be given as a value. Such a misfit comes from couplings of more than two spins, from orbitals that are filled differently in different orders, or from longer couplings than could be fitted.", "They are fitted to E = −Σ J e·e over pairs of unit vectors, so a positive J favours parallel spins. There are 5 couplings, out to 7.4 Å, which take in those of longer bonds. The fit has no separate term for one bond within that reach. The fit misses the energies by 0.92 meV per spin, where those energies span 7.7 meV per spin. The spins are Mn 5.0 μB, by the orders' net moments.", "The chief couplings in meV, each with the first atom's number of such neighbours and how their spins lie: Mn–Mn −0.70 (2 at 3.87 Å, half opposed), −1.74 (2 at 4.01 Å, opposed), −0.63 (2 at 6.85 Å, half opposed), −1.11 (2 at 7.36 Å, half opposed), −0.92 (2 at 7.42 Å, half opposed).", "All of one atom's couplings add up to: Mn +3.48 meV. In such a sum each counts as positive where it favours this order. In the model, parallel spins lie 6.8 meV per spin above this order, with the structure held.", "Cooled in UppASD, the model ends in a spiral or canted state, 0.81 meV per spin below this order. That gain is 31.9% of the cooled state's energy. In that state the Mn–Mn pairs at 4.01 Å that are opposed in this order have a mean cosine of −0.50, and the Mn–Mn pairs at 7.36 Å that are parallel in this order have a mean cosine of −0.50. The gain is under twice what the fit misses its own energies by, so it doesn't show which state is really lower.", "In a classical Monte Carlo (UppASD) the cooled state orders at 10 K, against 20 K in mean field. That state isn't the collinear order that was calculated. The Curie–Weiss temperature is −40 K.", "The remaining notes are on the crystal's structure and ground state.", "Without a U, the gap in r²SCAN of a compound with moments on an open d shell can be several times too narrow."]}, "run_times": {"this_property": ["r²SCAN single point, 5 runs (24 atoms, spin-polarised): from 12 s to 20 s (both of those: 3×3×3 k-mesh) on 16 vCPUs (AMD EPYC), summing to 79 s.", "r²SCAN single point, 8 runs (spin-polarised): from 21 s (12 atoms, 36 k-points) to 52 s (24 atoms, 18 k-points) on 4 vCPUs (AMD EPYC), summing to 5.5 min.", "UppASD, classical Heisenberg Monte Carlo temperature scan with the model's ground state (4 spins and 20 couplings per cell, supercells of some thousands of spins): 30 s on 16 vCPUs (AMD EPYC).", "Together these used 51 vCPU-minutes."]}}